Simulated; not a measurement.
{"material": "amorphous SiO₂/largely crystalline HfO₂ with an oxide layer of 75% Ta and 25% Sr", "family": "dipole layers between amorphous silica and largely crystalline hafnia", "design": {"dopant": "Ta", "codopant": "Sr", "share": 25}, "added_cations_1e14_per_cm2": {"Sr": 1.81, "Ta": 5.44}, "method": "Learned potentials made this structure. NEP89 quenched the two films, and PET-MAD relaxed them, and then, with every mass set to 25 u, melted the middle of the stack at 5000 K, held it at 3200 K for 4.5 ps, cooled it to 1400 K in 9 ps and then to 100 K, and relaxed it. r²SCAN at 500 eV (PAW, Γ point, dipole correction) then relaxed it for up to 12 steps, towards 0.12 eV/Å. Atoms tagged 0 stayed where the potentials put them, and those tagged 2 moved as one body. The undoped stacks' and crystalline oxides' values were calculated beforehand in the DFT code, with the same PAW files. A threshold shift is the vacuum step of a blank, which is the same stack with a layer of HfO₂, less this stack's.", "check_against_measurements": "This method missed its check: for six elements, differences between mean shifts were 0.32 V off, where 0.25 was allowed and predicting no change gives 0.44. That supports a large change's direction, and not its size. The other quantities are unchecked. Measured with Sr alone, in other stacks: the most negative of five caps of unknown dose (Kirsch et al., Applied Physics Letters, 2008), whose shifts were 0.25 to 0.6 V in size (Sivasubramani et al., VLSI Symposium 2007).", "limits": "There is no silicon channel, gate metal or fixed charge, and the layer was put at the interface by hand. The potentials have no explicit long-range electrostatics. PET-MAD's energies favour large dipoles more than r²SCAN's do, so it probably exaggerates differences between layers. The slab's free faces can set its gap. The melt's height is fixed by an assumed volume for each oxide, which the added thickness mostly repeats.", "note": "This is one small glass. Its step scatters from glass to glass by 0.6 to 1.2 V, depending on the layer, so only the mean of many is a prediction. A state's shares are as the DFT code divides it among the atoms, and another division would give other shares.", "zero_of_the_shifts": "The blank only adds HfO₂ to HfO₂, which should shift nothing, yet its vacuum step lies 0.26 ± 0.05 V from that of the stack with no layer, for an unknown cause. So the zero of these shifts is unsure by about that much, and those from the blank were mostly more negative than the measured ones.", "threshold_shift_of_all_cells_V": {"mean": -0.465, "standard_error": 0.065, "cells": 127, "mean_from_the_stack_with_no_layer": -0.205}, "r2SCAN": {"vacuum_step_hafnia_less_silica_eV": -1.224, "slab_gap_eV": 3.482, "highest_filled_state_shares": {"O": 0.94, "Si": 0.04, "Hf": 0.0, "Ta": 0.0, "Sr": 0.02}, "lowest_empty_state_shares": {"O": 0.37, "Si": 0.0, "Hf": 0.12, "Ta": 0.51, "Sr": 0.0}, "threshold_shift_V": -0.325, "largest_force_left_eV_per_angstrom": 0.076, "dopants": {"Sr": {"effective_coordination_number": 4.64, "oxygen_bond_angstrom": 2.459, "share_of_its_oxygens_on_Si": 0.25, "share_of_its_oxygens_on_Hf": 0.38}, "Ta": {"effective_coordination_number": 5.09, "oxygen_bond_angstrom": 1.942, "share_of_its_oxygens_on_Si": 0.08, "share_of_its_oxygens_on_Hf": 0.68}}, "Si_O_Si_bridges": 45, "oxygens_on_one_Si": 6, "O_O_bonds": 0}, "structure_from_the_learned_potentials": {"cell_angstrom": [10.5, 10.5, 30.0], "elements": "O O Si O O O O O O O Si O O O Si Si O O Si Si O O Si Si O O Si O Si Si O Si Si Si Si Si O Si Si O Si O Si O O O O O Si O O O O O O Si O O O O O O O Si O O Si O O O O O Hf O O Hf O O O O O Hf Hf Hf O Hf O O O O Hf O O O Hf O O Hf Hf O O O O O O O Hf O O O Hf Hf Hf O O O O O O O O Hf O O O Hf Hf Hf O Hf O Hf O O Hf O O O O Hf Hf Hf O O O O Ta O Sr Ta O O O O O Sr O Ta O O O Ta Ta O Ta O O O O", "tags": "0101110100101101000010010111110001110000000001010000111101111101111110002112122122111122222122111122112112122111211221212211211212222112112212211111111111111111111111111", "positions_angstrom": [[8.918, 8.432, 8.559], [1.656, 8.241, 11.812], [9.775, 1.052, 7.325], [8.245, 10.358, 10.253], [9.526, 8.151, 11.125], [5.941, 0.1, 11.277], [4.837, 8.443, 8.157], [1.568, 10.37, 21.03], [6.283, 1.078, 8.773], [0.777, 1.049, 6.738], [7.453, 7.905, 14.234], [5.702, 6.305, 5.729], [0.982, 10.106, 10.341], [4.893, 6.487, 10.109], [7.134, 6.383, 6.601], [2.237, 9.616, 11.246], [3.78, 4.45, 5.474], [2.109, 9.531, 5.613], [1.842, 8.138, 6.454], [5.511, 2.351, 8.127], [7.584, 6.3, 13.797], [2.535, 3.349, 7.427], [4.111, 5.93, 6.124], [8.148, 3.792, 10.686], [6.579, 3.515, 7.904], [0.063, 6.65, 13.138], [0.564, 1.104, 10.076], [2.99, 6.053, 11.774], [0.297, 7.321, 11.737], [8.473, 8.751, 10.078], [4.159, 5.885, 7.748], [8.142, 3.76, 7.626], [2.794, 3.078, 8.996], [0.163, 3.16, 12.306], [1.883, 5.204, 10.969], [6.673, 5.219, 12.947], [8.94, 2.442, 7.026], [2.239, 0.499, 6.311], [9.228, 8.556, 6.968], [8.087, 7.658, 6.199], [5.133, 6.892, 8.592], [8.111, 5.044, 6.601], [3.501, 2.99, 6.163], [4.367, 2.756, 9.196], [4.866, 2.257, 6.653], [9.362, 3.891, 11.753], [2.849, 6.98, 5.806], [5.264, 5.949, 12.756], [3.508, 9.333, 8.486], [3.264, 0.193, 7.592], [6.653, 6.576, 8.143], [2.259, 8.384, 8.023], [6.959, 8.241, 10.5], [0.653, 6.169, 10.6], [9.407, 1.272, 16.689], [6.127, 9.027, 11.682], [0.204, 7.961, 6.511], [2.494, 4.505, 9.671], [7.441, 2.328, 10.742], [4.695, 8.291, 11.949], [7.027, 8.878, 13.019], [0.174, 1.716, 11.533], [8.663, 4.085, 9.137], [6.975, 0.855, 10.252], [3.418, 9.584, 10.082], [7.154, 4.85, 11.434], [4.427, 6.712, 11.624], [1.829, 1.956, 9.568], [3.421, 2.308, 14.113], [9.102, 10.183, 6.716], [2.8, 1.732, 5.38], [9.939, 0.973, 8.945], [10.327, 7.971, 24.193], [1.498, 7.868, 20.765], [8.645, 5.028, 20.995], [6.826, 2.723, 24.195], [10.267, 5.188, 19.04], [1.58, 4.016, 24.567], [3.327, 1.248, 22.806], [1.367, 0.974, 15.902], [10.325, 9.222, 22.609], [3.327, 2.722, 24.193], [1.731, 1.016, 19.377], [10.303, 9.09, 20.509], [8.557, 10.386, 20.802], [8.664, 6.447, 19.527], [8.577, 1.577, 24.62], [3.327, 6.499, 22.808], [6.828, 6.498, 22.807], [8.575, 9.266, 24.567], [8.577, 5.386, 23.095], [0.37, 2.515, 18.527], [10.328, 6.5, 22.804], [1.576, 1.575, 24.618], [8.584, 0.927, 18.693], [4.935, 7.507, 17.62], [8.334, 9.69, 17.14], [10.486, 3.704, 20.438], [3.327, 7.972, 24.194], [5.076, 1.576, 24.619], [3.29, 6.984, 19.424], [0.644, 8.782, 16.261], [10.326, 1.249, 22.807], [8.825, 2.518, 20.276], [6.726, 10.466, 18.942], [5.077, 6.826, 24.619], [1.556, 1.126, 13.905], [6.826, 9.221, 22.611], [10.326, 3.973, 22.613], [5.048, 10.364, 17.049], [6.814, 9.173, 20.555], [6.438, 8.953, 17.202], [6.828, 7.971, 24.194], [1.702, 2.574, 20.757], [4.625, 4.828, 18.222], [5.073, 4.016, 24.568], [8.573, 4.018, 24.569], [2.906, 9.872, 18.924], [6.827, 1.249, 22.808], [5.259, 7.762, 20.599], [8.579, 6.825, 24.62], [5.077, 0.135, 23.094], [10.342, 7.613, 18.978], [2.316, 4.571, 18.976], [3.326, 3.972, 22.609], [3.406, 8.837, 20.561], [3.544, 3.611, 20.39], [1.576, 0.136, 23.092], [4.947, 5.133, 20.836], [5.076, 5.386, 23.095], [5.076, 9.266, 24.568], [8.575, 0.137, 23.094], [6.826, 3.971, 22.611], [1.389, 5.288, 21.024], [5.298, 1.51, 18.25], [1.575, 9.266, 24.565], [5.188, 2.519, 16.434], [8.598, 7.859, 20.898], [3.327, 9.22, 22.61], [10.327, 2.722, 24.195], [7.053, 3.592, 20.306], [1.576, 5.386, 23.095], [1.576, 6.826, 24.62], [2.096, 3.477, 16.502], [10.361, 10.492, 14.037], [1.905, 6.421, 17.216], [0.301, 2.665, 16.619], [3.41, 2.079, 18.82], [10.346, 6.414, 15.346], [4.732, 3.338, 14.863], [4.027, 4.968, 15.456], [1.482, 3.996, 11.965], [0.354, 2.75, 13.865], [6.276, 3.875, 13.829], [9.882, 4.143, 16.244], [3.003, 8.907, 16.754], [8.867, 8.392, 14.886], [9.847, 9.918, 15.742], [5.317, 2.569, 20.298], [2.539, 0.071, 12.516], [5.026, 10.207, 20.989], [5.332, 6.435, 19.153], [1.417, 6.411, 19.428], [7.131, 2.427, 18.474], [3.031, 4.925, 17.161], [6.986, 5.265, 19.104], [6.383, 8.11, 15.421], [7.077, 7.744, 18.854], [10.443, 10.489, 19.007]]}, "structure_after_r2SCAN": {"cell_angstrom": [10.5, 10.5, 30.0], "elements": "O O Si O O O O O O O Si O O O Si Si O O Si Si O O Si Si O O Si O Si Si O Si Si Si Si Si O Si Si O Si O Si O O O O O Si O O O O O O Si O O O O O O O Si O O Si O O O O O Hf O O Hf O O O O O Hf Hf Hf O Hf O O O O Hf O O O Hf O O Hf Hf O O O O O O O Hf O O O Hf Hf Hf O O O O O O O O Hf O O O Hf Hf Hf O Hf O Hf O O Hf O O O O Hf Hf Hf O O O O Ta O Sr Ta O O O O O Sr O Ta O O O Ta Ta O Ta O O O O", "tags": "0101110100101101000010010111110001110000000001010000111101111101111110002112122122111122222122111122112112122111211221212211211212222112112212211111111111111111111111111", "positions_angstrom": [[8.918, 8.432, 8.559], [1.625, 8.148, 11.684], [9.775, 1.052, 7.325], [8.233, 10.332, 10.264], [9.456, 8.074, 11.116], [5.896, 0.086, 11.24], [4.837, 8.443, 8.157], [1.511, 10.098, 20.611], [6.283, 1.078, 8.773], [0.777, 1.049, 6.738], [7.493, 7.787, 14.011], [5.702, 6.305, 5.729], [0.954, 10.093, 10.334], [4.831, 6.477, 10.096], [7.134, 6.383, 6.601], [2.208, 9.54, 11.194], [3.78, 4.45, 5.474], [2.109, 9.531, 5.613], [1.842, 8.138, 6.454], [5.511, 2.351, 8.127], [7.681, 6.205, 13.554], [2.535, 3.349, 7.427], [4.111, 5.93, 6.124], [8.12, 3.76, 10.647], [6.579, 3.515, 7.904], [0.104, 6.572, 13.088], [0.573, 1.1, 10.069], [2.968, 5.993, 11.823], [0.252, 7.252, 11.684], [8.434, 8.724, 10.065], [4.159, 5.885, 7.748], [8.142, 3.76, 7.626], [2.794, 3.078, 8.996], [0.083, 3.137, 12.355], [1.843, 5.156, 11.027], [6.68, 5.16, 12.785], [8.94, 2.442, 7.026], [2.239, 0.499, 6.311], [9.228, 8.556, 6.968], [8.087, 7.658, 6.199], [5.133, 6.892, 8.592], [8.111, 5.044, 6.601], [3.501, 2.99, 6.163], [4.367, 2.756, 9.196], [4.866, 2.257, 6.653], [9.271, 3.832, 11.792], [2.849, 6.98, 5.806], [5.287, 5.939, 12.704], [3.508, 9.333, 8.486], [3.264, 0.193, 7.592], [6.653, 6.576, 8.143], [2.259, 8.384, 8.023], [6.889, 8.236, 10.402], [0.613, 6.084, 10.569], [9.286, 1.158, 16.324], [6.071, 9.006, 11.606], [0.204, 7.961, 6.511], [2.473, 4.453, 9.742], [7.432, 2.295, 10.738], [4.65, 8.27, 11.935], [7.038, 8.845, 12.884], [0.226, 1.711, 11.553], [8.663, 4.085, 9.137], [6.961, 0.832, 10.245], [3.409, 9.574, 10.071], [7.099, 4.861, 11.243], [4.386, 6.686, 11.615], [1.847, 1.923, 9.55], [3.359, 2.22, 13.798], [9.102, 10.183, 6.716], [2.8, 1.732, 5.38], [9.939, 0.973, 8.945], [10.261, 7.665, 23.806], [1.416, 7.596, 20.407], [8.569, 4.759, 20.614], [6.761, 2.418, 23.808], [10.22, 4.965, 18.705], [1.514, 3.711, 24.18], [3.261, 0.942, 22.419], [1.313, 0.742, 15.723], [10.26, 8.917, 22.222], [3.261, 2.416, 23.806], [1.649, 0.777, 18.935], [10.242, 8.85, 20.108], [8.488, 10.12, 20.411], [8.599, 6.201, 19.181], [8.511, 1.272, 24.233], [3.261, 6.193, 22.421], [6.762, 6.192, 22.42], [8.51, 8.961, 24.18], [8.512, 5.08, 22.708], [0.289, 2.339, 18.14], [10.262, 6.195, 22.417], [1.51, 1.27, 24.231], [8.471, 0.716, 18.355], [4.845, 7.361, 17.299], [8.272, 9.562, 16.839], [10.407, 3.431, 20.053], [3.261, 7.666, 23.808], [5.011, 1.27, 24.232], [3.244, 6.713, 19.118], [0.6, 8.626, 16.057], [10.261, 0.944, 22.42], [8.726, 2.274, 19.917], [6.613, 10.252, 18.605], [5.012, 6.52, 24.232], [1.52, 1.026, 13.772], [6.76, 8.916, 22.224], [10.26, 3.667, 22.226], [4.998, 10.188, 16.64], [6.741, 8.909, 20.182], [6.378, 8.779, 16.89], [6.762, 7.665, 23.807], [1.618, 2.289, 20.359], [4.573, 4.642, 17.796], [5.007, 3.711, 24.181], [8.508, 3.712, 24.182], [2.847, 9.624, 18.523], [6.761, 0.943, 22.421], [5.214, 7.488, 20.256], [8.514, 6.52, 24.233], [5.011, -0.17, 22.708], [10.27, 7.379, 18.595], [2.269, 4.33, 18.578], [3.261, 3.666, 22.223], [3.336, 8.586, 20.168], [3.441, 3.352, 20.023], [1.51, -0.169, 22.705], [4.896, 4.838, 20.449], [5.011, 5.081, 22.708], [5.01, 8.96, 24.181], [8.51, -0.169, 22.708], [6.761, 3.665, 22.225], [1.374, 4.974, 20.641], [5.208, 1.304, 17.878], [1.509, 8.961, 24.179], [5.122, 2.365, 16.097], [8.544, 7.603, 20.538], [3.261, 8.915, 22.223], [10.261, 2.416, 23.808], [6.939, 3.365, 19.936], [1.51, 5.081, 22.708], [1.51, 6.52, 24.233], [1.889, 3.4, 16.075], [10.334, 10.381, 13.788], [1.848, 6.265, 16.916], [0.09, 2.62, 16.237], [3.318, 1.865, 18.403], [10.264, 6.33, 15.287], [4.723, 3.194, 14.53], [3.97, 4.792, 15.109], [1.397, 3.993, 12.062], [0.208, 2.663, 13.912], [6.321, 3.774, 13.585], [9.601, 4.084, 16.101], [2.973, 8.743, 16.31], [8.884, 8.29, 14.651], [9.856, 9.814, 15.512], [5.215, 2.309, 19.911], [2.549, -0.086, 12.498], [4.947, 9.931, 20.607], [5.268, 6.212, 18.768], [1.356, 6.168, 19.075], [7.038, 2.218, 18.108], [2.941, 4.748, 16.788], [6.914, 5.048, 18.74], [6.387, 7.852, 15.169], [7.034, 7.524, 18.483], [10.35, 10.286, 18.617]]}, "run_times": ["melt and quench of 2 cells with the learned potential PET-MAD, 64 runs (169 atoms): 2,132 to 3,980 s each on 4 vCPUs (AMD EPYC, Intel Xeon).", "r²SCAN relaxation, 128 runs (169 atoms): 130 to 752 s each on 16 vCPUs (AMD EPYC, Intel Xeon).", "HSE06 single point, 4 runs (169 atoms): 419 to 652 s each on 16 vCPUs (AMD EPYC)."]}